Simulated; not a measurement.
{"formula": "CaFe2Al2B", "space_group": "P4/mmm", "property": "orbital make-up of the electronic states", "method": {"name": "r²SCAN, with Löwdin's projections of the states", "program": "our DFT code", "known_error": "In our tests on 61 crystals, our DFT code and VASP agreed within 0.05 eV on a centre and 1 point on a share nine times in ten, but another choice of orbitals often changes a share by 10 to 60% of itself, and typically moves a centre by 0.1 eV, or by 0.3 for an early metal's d and 0.7 for a metal's p."}, "notes": ["Our DFT code projects the states on free atoms' orbitals, made orthogonal by Löwdin's method, and our own script averages over energy, so counts and shares are approximate.", "A shell's centre is the mean energy of the middle 80% of its filled states, over all its element's atoms, and its marks are the means around their 10% and 90% points. Its count includes its share of the bonds, so a formally empty shell has one too.", "Energies are from the Fermi level, and states are counted down to −12 eV, or −17 for Al 3p and B 2p. A shell may have gaps between its marks, so its centre is a mean and needn't be a level. Weight in a distant band can pull a mark far out, and the centre too.", "Densities of states are of both spins, and are converged to about 5%, except beside narrow peaks and in dips. Those at the Fermi level are averaged over about 0.1 eV, so beside a steep edge they take in its tail.", "The rest of the states lies in shells that aren't named, such as most elements' outer s, or in no orbital, as between the atoms. Most metals' empty p shells aren't projected on, so their neighbours' counts and shares take in part of that weight.", "The empty d shell of Ca is projected on for the shares, and not for the counts.", "The d shell of Ca is wide enough to take in part of the neighbours' states, so its weight at the Fermi level can be too high.", "The remaining notes are on the crystal's structure and ground state.", "r²SCAN puts the magnetic metals Cr, Fe and Co too low in energy beside many of their compounds, so one that has been made can seem unstable, most of all where that element is among its competing phases.", "r²SCAN can give a metal moments that are too large, or that the real one lacks, and can choose the wrong order."], "caution": "The crystal's structure or ground state is in some doubt; see the notes after the results.", "structure": {"cell": {"a": 4.011, "c": 5.635}, "sites": [["Ca", "1a", 0, 0, 0], ["Fe", "2e", 0, 0.5, 0.5], ["Al", "2h", 0.5, 0.5, 0.2431], ["B", "1b", 0, 0, 0.5]], "relaxed_in": "r²SCAN", "starting_structure": "a calculated one from the Alexandria database"}, "values": {"filled_shells": {"Fe 3d": {"electrons_per_atom": 6.9, "centre_eV": -2.44, "lower_mark_eV": -4.4, "upper_mark_eV": -0.7}, "Al 3p": {"electrons_per_atom": 2.5, "centre_eV": -2.72, "lower_mark_eV": -6.6, "upper_mark_eV": -0.7}, "B 2p": {"electrons_per_atom": 2.7, "centre_eV": -3.31, "lower_mark_eV": -5.9, "upper_mark_eV": -1.3}}, "states_at_the_fermi_level_per_eV_per_atom": 0.45, "mean_states_per_eV_per_atom_in_ranges_from_the_fermi_level": {"−1.5 to 0 eV": 0.61, "−0.3 to 0 eV": 0.48, "0 to 0.3 eV": 0.41, "0 to 1.5 eV": 0.51}, "shares_at_the_fermi_level_percent": {"Fe 3d": 51, "Al 3p": 21, "Ca 3d": 15, "B 2p": 5, "the rest": 8}, "states_at_the_fermi_level_per_eV_per_atom_of_its_element": {"Ca 3d": 0.4, "Fe 3d": 0.68, "Al 3p": 0.28, "B 2p": 0.13}}, "ground_state": {"method": "r²SCAN", "program": "our DFT code", "energy_above_hull_meV_per_atom": 126, "magnetic_order": "antiferromagnetic"}, "notes_on_the_results": {"notes": ["Within 1.5 eV of the Fermi level the density of states, per eV and atom and averaged over about 0.1 eV, is highest (1.03) at the lower end of that range. Within 1.5 eV of the Fermi level it is lowest (0.35) at +0.30 eV.", "The remaining notes are on the crystal's structure and ground state.", "In its magnetic order, a distortion strains the crystal by up to 1.3%, which is averaged out in the structure that is given."]}, "run_times": {"this_property": ["Our DFT code, r²SCAN single point with density of states, 2 runs (12 atoms, 294 k-points, 12×12×12 k-mesh for the density of states, spin-polarised): 88 s to 1.8 min each on 16 vCPUs (Intel Xeon).", "Of these, the runs added for the analysis of the shells (methods run: r²SCAN) used 23 vCPU-minutes.", "Of these, the runs added for the analysis of the Fermi level (methods run: r²SCAN) used 28 vCPU-minutes.", "A calculation may also rest on runs that weren't added for it."]}}